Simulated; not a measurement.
{"formula": "Ba2YGaS5", "space_group": "P-1", "property": "vacancy", "of": {"defect": "Ga vacancy", "charge": 0}, "method": {"name": "r²SCAN+rVV10 supercell, relaxed in a fixed cell", "program": "dft", "known_error": "In 25 pure metals the vacancy's energy was 0.3 eV from the measured one on average and up to 1.1 eV off, and five vacancies other than O's in compounds with a gap were 0.2 to 1.1 eV too low; no alloy or metallic compound was checked, and of magnetic compounds only two oxides, whose O vacancies were 0.3 and 0.9 eV too high."}, "notes": ["It is in a supercell of 72 atoms that repeats every 12.5 Å.", "In the compound the chemical potential of Ga is at most its element's, and wherever it is lower, the vacancy costs less by as much.", "Only the neutral defect was calculated, though in a crystal with a gap a charged one may cost less.", "The remaining notes are on the crystal's structure and ground state.", "The gap in r²SCAN+rVV10 is typically 20 to 30% too narrow, by our tests."], "structure": {"cell": {"a": 7.045, "b": 8.379, "c": 9.061, "alpha": 103.61, "beta": 103.15, "gamma": 107.5}, "sites": [["Ba", "2i", 0.1306, 0.4755, 0.2878], ["Ba", "2i", 0.1659, 0.9916, 0.2967], ["Y", "2i", 0.4964, 0.2293, 0.9976], ["Ga", "2i", 0.3047, 0.3712, 0.6876], ["S", "2i", -0.0052, 0.2429, 0.4949], ["S", "2i", 0.209, 0.9119, 0.9469], ["S", "2i", 0.2153, 0.4079, 0.9239], ["S", "2i", 0.4819, 0.6478, 0.6893], ["S", "2i", 0.4876, 0.1892, 0.6866]], "relaxed_in": "r²SCAN+rVV10", "starting_structure": "a guess, made by putting other elements into another crystal's structure, and relaxing or resizing it with learned potentials"}, "values": {"formation_energy_with_its_atom_put_in_its_element_eV": 4.41, "the_same_with_no_atom_moved_eV": 6.01, "element_as": "α-Ga (space group Cmce)", "change_of_net_moment_muB": 1.0}, "ground_state": {"method": "r²SCAN+rVV10", "program": "dft", "energy_above_hull_meV_per_atom": 0, "magnetic_order": "none"}, "notes_on_the_results": {"notes": ["Relaxing moves the nearest atoms: 4 S by between 1.10 Å inwards and 0.32 Å outwards. The distances that shorten by 0.4 Å or more, to under 3.6 Å, are 1 S–S from 3.72 to 2.05 Å and 1 S–S from 3.72 to 2.87 Å.", "The crystal's gap in r²SCAN+rVV10 is 2.39 eV, and the vacancy leaves 1.0 empty states in it, about 1.1 eV above the valence band. Its filled levels lie up to about 0.2 eV above the valence band.", "A learned potential (PET-OMat) gave DFT its first guess. It also pushed the atoms around this vacancy to look for other minima, and the lowest that it reached in that way led DFT to the same energy as another starting structure. Eight further starting structures for DFT had a new bond between two of the vacancy's anions, or one anion moved into the empty site. Those gave no clearly lower form. Also relaxed: the same site from a starting structure with an anion in the empty site, 0.17 eV higher (its largest move is S's 1.20 Å and its shortest new contact is S–S at 2.06 Å); the same site from the undistorted crystal, 0.44 eV higher (its largest move is S's 0.78 Å and its shortest new contact is S–S at 2.12 Å); the same site from a starting structure with bonded anions, 0.60 eV higher (its largest move is S's 1.39 Å and its shortest new contact is S–S at 2.10 Å); the same site from a starting structure with bonded anions, 0.74 eV higher."]}, "run_times": {"this_property": ["The learned potential PET-OMat, relaxations of a supercell with a vacancy (71 atoms, 1 defect position): 47 s on 16 vCPUs (Intel Xeon).", "r²SCAN+rVV10 relaxation in a fixed cell, 23 runs (4 k-points): from 30 s (71 atoms, 9 steps) to 3.4 min (71 atoms, spin-polarised, 6 steps) on 16 vCPUs, summing to 29 min.", "r²SCAN+rVV10 single point, 26 runs: from 6 s (18 atoms, 48 k-points) to 1.8 min (71 atoms, 4 k-points, spin-polarised) on 16 vCPUs, summing to 23 min.", "r²SCAN+rVV10 single point (18 atoms, 16 k-points): 22 s on 4 vCPUs (Intel Xeon).", "Together these used 14 vCPU-hours.", "Its runs, timed or not, include those on the perfect crystal, but not any shared ones behind its element's energy."]}}